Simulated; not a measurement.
{"material": "amorphous SiO₂/largely crystalline HfO₂ with an oxide layer of 75% Tb and 25% Mg", "family": "dipole layers between amorphous silica and largely crystalline hafnia", "design": {"dopant": "Tb", "codopant": "Mg", "share": 25}, "added_cations_1e14_per_cm2": {"Mg": 1.81, "Tb": 5.44}, "method": "Learned potentials made this structure. NEP89 quenched the two films, and PET-MAD relaxed them, and then, with every mass set to 25 u, melted the middle of the stack at 5000 K, held it at 3200 K for 4.5 ps, cooled it to 1400 K in 9 ps and then to 100 K, and relaxed it. r²SCAN in our DFT code at 500 eV (PAW, Γ point, dipole correction) then relaxed it for up to 12 steps, towards 0.12 eV/Å. Atoms tagged 0 stayed where the potentials put them, and those tagged 2 moved as one body. The undoped stacks' and crystalline oxides' values were calculated beforehand in our DFT code, with the same PAW files. A threshold shift is the vacuum step of a blank, which is the same stack with a layer of HfO₂, less this stack's. The learned potential is poor for open 4f shells, so it melted Y in place of Tb, and only the DFT relaxation tells the two apart. There Tb is trivalent, with its 4f electrons held in the core, so their levels are left out of the gap.", "check_against_measurements": "This method missed its check: for six elements, differences between mean shifts were 0.32 V off, where 0.25 was allowed and predicting no change gives 0.44. That supports a large change's direction, and not its size. The other quantities are unchecked. No measured shift was compared for Tb.", "limits": "There is no silicon channel, gate metal or fixed charge, and the layer was put at the interface by hand. The potentials have no explicit long-range electrostatics. PET-MAD's energies favour large dipoles more than r²SCAN's do, so it probably exaggerates differences between layers. The slab's free faces can set its gap. The melt's height is fixed by an assumed volume for each oxide, which the added thickness mostly repeats.", "note": "This is one small glass. Its step scatters from glass to glass by 0.6 to 1.2 V, depending on the layer, so only the mean of many is a prediction. A state's shares are as our DFT code divides it among the atoms, and another division would give other shares.", "caution": "Some of these results are doubtful; see the notes after them.", "zero_of_the_shifts": "The blank only adds HfO₂ to HfO₂, which should shift nothing, yet its vacuum step lies 0.26 ± 0.05 V from that of the stack with no layer, for an unknown cause. So the zero of these shifts is unsure by about that much, and those from the blank were mostly more negative than the measured ones.", "threshold_shift_of_all_cells_V": {"mean": -0.389, "standard_error": 0.071, "cells": 128, "mean_from_the_stack_with_no_layer": -0.124}, "r2SCAN": {"vacuum_step_hafnia_less_silica_eV": -1.024, "slab_gap_eV": 3.681, "highest_filled_state_shares": {"O": 0.95, "Si": 0.0, "Hf": 0.04, "Tb": 0.01, "Mg": 0.0}, "lowest_empty_state_shares": {"O": 0.53, "Si": 0.03, "Hf": 0.16, "Tb": 0.27, "Mg": 0.02}, "threshold_shift_V": -0.899, "largest_force_left_eV_per_angstrom": 0.582, "dopants": {"Mg": {"effective_coordination_number": 4.35, "oxygen_bond_angstrom": 1.991, "share_of_its_oxygens_on_Si": 0.44, "share_of_its_oxygens_on_Hf": 0.56}, "Tb": {"effective_coordination_number": 5.38, "oxygen_bond_angstrom": 2.287, "share_of_its_oxygens_on_Si": 0.44, "share_of_its_oxygens_on_Hf": 0.7}}, "Si_O_Si_bridges": 42, "oxygens_on_one_Si": 12, "O_O_bonds": 0}, "structure_from_the_learned_potentials": {"cell_angstrom": [10.5, 10.5, 29.0], "elements": "O O O O O Si O Si O O O O Si O Si O Si O Si O O O O Si O Si Si Si O Si O O O Si O Si Si O Si Si O O Si O O Si O Si O O O O O O O Si Si O O O O Si O O O O O O Si O O Si O O O O Hf O Hf Hf Hf Hf O O O O O O O Hf O O O O O O Hf O Hf Hf O O O O O O Hf O O O O Hf O Hf O O O Hf O Hf O O O O Hf O O O O O Hf Hf Hf O O Hf Hf O O Hf O Hf Hf Hf Tb Tb O Tb O Mg O Tb O O O O Mg Tb O Tb O O O", "tags": "1110100010101001100111111110100100011111110100100011001110100000010000101121112222212122212111212212111121221121212122222211221222121111121121121111111111111111111", "positions_angstrom": [[7.672, 4.342, 12.246], [2.553, 7.661, 9.95], [6.125, 4.834, 14.377], [7.817, 4.798, 8.049], [2.263, 3.033, 11.713], [1.522, 1.25, 6.298], [5.402, 3.393, 7.792], [4.64, 0.647, 6.429], [6.978, 10.075, 13.183], [2.52, 8.545, 5.478], [3.591, 4.42, 9.809], [1.077, 5.396, 6.779], [4.311, 0.75, 9.51], [9.558, 6.74, 8.01], [8.636, 4.002, 6.893], [9.594, 1.0, 9.461], [3.303, 7.119, 11.293], [3.071, 0.876, 6.184], [10.462, 2.067, 8.652], [8.71, 4.072, 14.658], [2.274, 8.654, 15.195], [7.371, 6.641, 9.724], [3.255, 1.962, 9.487], [9.177, 4.794, 11.813], [6.551, 9.009, 10.597], [3.379, 7.888, 14.231], [7.507, 9.217, 11.93], [1.106, 8.886, 6.196], [6.769, 2.343, 13.864], [4.436, 5.568, 5.797], [0.708, 10.421, 5.735], [0.879, 3.07, 9.638], [4.964, 9.688, 5.796], [10.241, 6.297, 6.591], [1.336, 2.779, 5.693], [9.464, 5.593, 14.515], [7.24, 3.873, 13.77], [8.216, 1.665, 11.58], [2.468, 3.188, 10.063], [9.342, 0.72, 11.063], [4.923, 6.868, 10.952], [9.383, 5.209, 10.269], [2.011, 4.146, 6.325], [8.988, 9.646, 11.403], [1.316, 8.785, 7.822], [4.153, 4.334, 8.277], [0.307, 1.014, 11.8], [5.995, 3.208, 6.268], [0.04, 7.7, 5.813], [4.352, 5.691, 7.418], [2.538, 5.824, 11.829], [2.443, 3.582, 15.856], [7.597, 3.036, 6.162], [9.241, 5.176, 5.923], [3.207, 10.038, 9.537], [0.82, 2.438, 12.293], [6.438, 7.389, 10.807], [9.753, 3.099, 7.634], [9.538, 5.964, 12.918], [5.626, 4.54, 5.403], [3.855, 8.33, 7.717], [4.02, 8.399, 6.087], [4.667, 7.1, 5.351], [5.421, 1.825, 5.664], [1.115, 1.322, 7.843], [5.242, 0.946, 10.759], [2.792, 3.655, 7.678], [5.012, 0.698, 8.014], [2.661, 8.774, 8.739], [3.067, 4.83, 5.283], [4.739, 8.665, 14.747], [8.626, 5.834, 8.979], [7.575, 8.225, 18.018], [4.508, 3.076, 17.431], [2.27, 2.045, 23.716], [2.329, 0.653, 16.095], [3.848, 9.593, 19.601], [5.941, 0.413, 19.851], [7.52, 8.443, 23.289], [2.268, 5.857, 22.194], [0.519, 8.444, 23.291], [0.52, 3.192, 23.291], [7.52, 6.97, 21.901], [8.79, 6.651, 15.462], [0.519, 9.694, 21.706], [0.35, 0.241, 17.982], [0.52, 1.721, 21.901], [5.77, 7.298, 23.715], [0.52, 4.444, 21.708], [0.291, 3.114, 15.581], [9.267, 9.737, 23.662], [5.772, 5.657, 20.063], [2.295, 5.546, 20.018], [9.315, 8.288, 19.857], [9.268, 2.045, 23.715], [5.679, 8.424, 19.764], [4.02, 8.443, 23.292], [7.518, 1.72, 21.901], [5.886, 6.976, 18.327], [5.769, 5.856, 22.193], [2.212, 0.298, 20.143], [2.452, 3.138, 19.272], [0.46, 5.121, 14.927], [9.296, 5.66, 20.079], [2.269, 7.296, 23.717], [0.313, 8.177, 17.71], [5.768, 0.607, 22.19], [9.269, 7.296, 23.716], [3.977, 8.477, 17.734], [2.219, 8.357, 19.677], [4.017, 4.442, 21.71], [0.51, 9.562, 19.558], [7.519, 9.694, 21.705], [0.591, 4.207, 19.475], [4.017, 9.693, 21.708], [3.882, 0.584, 18.147], [2.267, 9.738, 23.665], [2.268, 0.608, 22.192], [0.52, 6.971, 21.902], [9.269, 0.608, 22.19], [5.769, 2.047, 23.716], [5.768, 4.488, 23.667], [9.796, 1.412, 15.542], [9.139, 0.328, 20.004], [7.519, 3.192, 23.291], [4.019, 1.72, 21.902], [8.598, 9.396, 15.443], [4.019, 6.969, 21.905], [7.517, 4.444, 21.708], [2.266, 4.487, 23.668], [7.625, 4.298, 19.667], [9.27, 5.857, 22.192], [7.557, 9.454, 19.671], [9.28, 3.183, 19.499], [7.555, 5.616, 18.164], [2.599, 2.212, 17.398], [4.117, 4.324, 19.553], [9.269, 4.486, 23.664], [0.562, 2.883, 17.572], [5.783, 1.558, 18.136], [5.77, 9.738, 23.664], [3.897, 9.864, 16.256], [9.255, 6.921, 18.364], [4.019, 3.192, 23.292], [2.182, 6.911, 18.137], [2.184, 4.725, 13.527], [4.127, 5.69, 18.044], [0.267, 9.837, 16.02], [7.671, 1.52, 17.554], [6.445, 1.329, 12.143], [1.198, 2.547, 13.858], [4.671, 4.965, 15.953], [3.375, 6.272, 14.626], [7.256, 7.577, 12.34], [3.256, 8.118, 12.621], [0.371, 5.577, 18.057], [9.483, 1.586, 18.378], [7.657, 0.806, 15.29], [5.638, 0.389, 16.281], [7.061, 7.906, 14.875], [5.932, 3.148, 19.502], [5.847, 6.773, 16.34], [10.286, 3.669, 12.126]]}, "structure_after_r2SCAN": {"cell_angstrom": [10.5, 10.5, 29.0], "elements": "O O O O O Si O Si O O O O Si O Si O Si O Si O O O O Si O Si Si Si O Si O O O Si O Si Si O Si Si O O Si O O Si O Si O O O O O O O Si Si O O O O Si O O O O O O Si O O Si O O O O Hf O Hf Hf Hf Hf O O O O O O O Hf O O O O O O Hf O Hf Hf O O O O O O Hf O O O O Hf O Hf O O O Hf O Hf O O O O Hf O O O O O Hf Hf Hf O O Hf Hf O O Hf O Hf Hf Hf Tb Tb O Tb O Mg O Tb O O O O Mg Tb O Tb O O O", "tags": "1110100010101001100111111110100100011111110100100011001110100000010000101121112222212122212111212212111121221121212122222211221222121111121121121111111111111111111", "positions_angstrom": [[7.839, 4.335, 12.124], [2.494, 7.611, 9.876], [6.563, 5.256, 14.223], [7.817, 4.798, 8.049], [2.332, 2.904, 11.66], [1.522, 1.25, 6.298], [5.402, 3.393, 7.792], [4.64, 0.647, 6.429], [6.826, 10.261, 12.954], [2.52, 8.545, 5.478], [3.633, 4.342, 9.814], [1.077, 5.396, 6.779], [4.315, 0.739, 9.496], [9.558, 6.74, 8.01], [8.636, 4.002, 6.893], [9.487, 1.049, 9.39], [3.258, 7.036, 11.185], [3.071, 0.876, 6.184], [10.462, 2.067, 8.652], [8.894, 4.096, 14.569], [2.391, 8.467, 15.082], [7.374, 6.629, 9.715], [3.196, 1.888, 9.398], [9.318, 4.886, 11.77], [6.398, 9.011, 10.422], [3.487, 7.775, 14.066], [7.322, 9.324, 11.759], [1.106, 8.886, 6.196], [6.7, 2.587, 13.844], [4.436, 5.568, 5.797], [0.708, 10.421, 5.735], [0.874, 3.049, 9.657], [4.964, 9.688, 5.796], [10.241, 6.297, 6.591], [1.336, 2.779, 5.693], [9.638, 5.644, 14.48], [7.416, 4.014, 13.674], [8.268, 1.78, 11.622], [2.488, 3.134, 10.018], [9.268, 0.761, 10.987], [4.881, 6.789, 10.83], [9.487, 5.28, 10.227], [2.011, 4.146, 6.325], [8.826, 9.708, 11.253], [1.316, 8.785, 7.822], [4.153, 4.334, 8.277], [0.276, 1.013, 11.631], [5.995, 3.208, 6.268], [0.04, 7.7, 5.813], [4.352, 5.691, 7.418], [2.5, 5.732, 11.694], [2.513, 3.49, 15.58], [7.597, 3.036, 6.162], [9.241, 5.176, 5.923], [3.264, 9.981, 9.592], [0.827, 2.404, 12.176], [6.364, 7.396, 10.705], [9.753, 3.099, 7.634], [9.53, 6.082, 12.902], [5.626, 4.54, 5.403], [3.855, 8.33, 7.717], [4.02, 8.399, 6.087], [4.667, 7.1, 5.351], [5.421, 1.825, 5.664], [1.115, 1.322, 7.843], [5.263, 1.057, 10.709], [2.792, 3.655, 7.678], [5.012, 0.698, 8.014], [2.661, 8.774, 8.739], [3.067, 4.83, 5.283], [4.844, 8.606, 14.48], [8.626, 5.834, 8.979], [7.6, 8.242, 17.59], [4.551, 3.029, 17.154], [2.354, 2.078, 23.339], [2.42, 0.581, 15.753], [3.922, 9.561, 19.286], [5.888, 0.457, 19.604], [7.604, 8.476, 22.912], [2.352, 5.89, 21.816], [0.603, 8.477, 22.914], [0.604, 3.226, 22.914], [7.604, 7.003, 21.524], [9.019, 6.626, 15.554], [0.603, 9.728, 21.329], [0.514, 0.232, 17.642], [0.604, 1.755, 21.524], [5.854, 7.331, 23.338], [0.604, 4.478, 21.331], [0.272, 3.097, 15.401], [9.351, 9.77, 23.285], [5.827, 5.674, 19.703], [2.362, 5.552, 19.616], [9.346, 8.339, 19.38], [9.352, 2.078, 23.338], [5.821, 8.498, 19.44], [4.104, 8.476, 22.915], [7.602, 1.753, 21.524], [5.931, 7.029, 18.057], [5.853, 5.89, 21.816], [2.303, 0.296, 19.768], [2.528, 3.122, 18.968], [0.63, 5.134, 14.763], [9.388, 5.686, 19.678], [2.353, 7.329, 23.34], [0.383, 8.179, 17.306], [5.852, 0.64, 21.813], [9.353, 7.329, 23.339], [4.146, 8.453, 17.441], [2.29, 8.331, 19.279], [4.101, 4.476, 21.333], [0.593, 9.537, 19.213], [7.603, 9.727, 21.328], [0.65, 4.229, 19.115], [4.101, 9.726, 21.33], [3.963, 0.538, 17.819], [2.351, 9.771, 23.288], [2.352, 0.641, 21.814], [0.604, 7.004, 21.525], [9.353, 0.641, 21.813], [5.853, 2.08, 23.338], [5.852, 4.522, 23.29], [9.683, 1.456, 15.51], [9.328, 0.357, 19.695], [7.603, 3.225, 22.914], [4.103, 1.754, 21.525], [8.694, 9.304, 14.97], [4.103, 7.002, 21.528], [7.601, 4.477, 21.331], [2.35, 4.521, 23.291], [7.711, 4.352, 19.306], [9.354, 5.89, 21.815], [7.674, 9.606, 19.183], [9.294, 3.195, 19.018], [7.59, 5.624, 17.781], [2.656, 2.135, 17.118], [4.17, 4.31, 19.198], [9.353, 4.519, 23.287], [0.662, 2.846, 17.327], [5.81, 1.49, 17.885], [5.854, 9.771, 23.287], [3.992, 9.838, 15.955], [9.3, 6.923, 17.891], [4.103, 3.225, 22.915], [2.258, 6.909, 17.678], [2.287, 4.573, 13.413], [4.196, 5.655, 17.69], [0.351, 9.774, 15.708], [7.698, 0.767, 17.568], [6.432, 1.559, 12.076], [1.142, 2.372, 13.746], [4.866, 4.883, 15.703], [3.547, 6.155, 14.398], [7.146, 7.686, 12.219], [3.228, 8.044, 12.485], [0.433, 5.552, 17.654], [9.575, 1.514, 18.028], [7.657, 0.66, 14.997], [5.631, 0.499, 15.916], [7.132, 7.663, 14.643], [6.077, 3.157, 19.081], [5.836, 6.772, 16.088], [10.481, 3.812, 12.111]]}, "notes_on_the_results": {"known_limit": "Where our DFT code holds a lanthanide's 4f shell in the core, it uses pslibrary's PAW files with an added f projector. That projector was set by agreement with VASP, so a repeat in VASP isn't wholly independent. "}, "run_times": ["melt and quench of 2 cells with the learned potential PET-MAD, 64 runs (163 atoms): 2,876 to 5,284 s each on 4 vCPUs (AMD EPYC, Intel Xeon).", "r²SCAN relaxation in our DFT code, 128 runs (163 atoms): 132 to 1,214 s each on 16 vCPUs (AMD EPYC, Intel Xeon).", "HSE06 single point in our DFT code, 4 runs (163 atoms): 536 to 1,090 s each on 16 vCPUs (AMD EPYC, Intel Xeon)."]}